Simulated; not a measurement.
{"formula": "SrAg2GeSe2S2", "space_group": "C2", "property": "electronic permittivity and Born charges", "method": {"name": "HSE06 perturbation theory, with the ions held, on the structure from r²SCAN", "program": "dft", "known_error": "In our tests of HSE06 on 19 crystals without moments, the electronic permittivity was typically 2% from the measured one, and at worst 35% too low."}, "notes": ["The indices and the reflectance, at normal incidence, hold well below the gap and above the vibrations, and the polarisability is by Clausius and Mossotti's relation. A single permittivity is a mean over directions, and the single index and the reflectance follow from the mean electronic permittivity. The principal indices are listed lowest first, and the birefringence is their spread.", "Tensors have x along a and y in the plane of a and b, and a Born tensor is that of the atom at its site's listed position, with a row for each direction of the field.", "The structure's stability wasn't tested in HSE06.", "The remaining notes are on the crystal's structure and ground state.", "r²SCAN puts Cu's and Ag's filled d levels too high, so such a compound's gap is typically 0.6 to 1.1 eV too narrow, and can close."], "caution": "Some of these results are doubtful; see the notes after them.", "structure": {"cell": {"a": 10.481, "b": 6.945, "c": 7.131, "beta": 131.74}, "sites": [["Ag", "4c", 0.1929, 0, 0.6766], ["Sr", "2a", 0, 1.0054, 0], ["Ge", "2b", 0, 0.4947, 0.5], ["Se", "4c", 0.1655, 0.6952, 0.8589], ["S", "4c", 0.1682, 0.3133, 0.4857]], "relaxed_in": "r²SCAN", "starting_structure": "a calculated one from the Open Quantum Materials Database"}, "values": {"electronic_permittivity": 6.16, "refractive_index": 2.48, "principal_refractive_indices": [2.34, 2.507, 2.592], "birefringence": 0.253, "reflectance_below_the_gap": 0.181, "electronic_polarisability_Å3_per_formula_unit": 29.2, "electronic_permittivity_tensor": [[5.69, 0, -0.36], [0, 6.72, 0], [-0.36, 0, 6.07]], "born_charges_e": [{"site": "Ag", "mean": 1.11, "tensor": [[0.98, -0.13, -0.36], [0.02, 1.34, 0.11], [-0.39, 0.18, 1.02]]}, {"site": "Sr", "mean": 2.74, "tensor": [[2.97, 0, 0.11], [0, 2.41, 0], [0.12, 0, 2.82]]}, {"site": "Ge", "mean": 2.75, "tensor": [[2.65, 0, 0.28], [0, 2.91, 0], [0.25, 0, 2.67]]}, {"site": "Se", "mean": -1.83, "tensor": [[-1.52, 0.27, 0.04], [0.31, -1.91, -0.32], [0.08, -0.12, -2.06]]}, {"site": "S", "mean": -2.02, "tensor": [[-2.27, 0.26, 0.12], [0.48, -2.09, -0.28], [0.12, -0.16, -1.7]]}]}, "ground_state": {"method": "r²SCAN", "program": "dft", "energy_above_hull_meV_per_atom": 7, "magnetic_order": "none"}, "notes_on_the_results": {"notes": ["Those differ slightly, which adds to the error of any difference between the runs, and can by itself fail a check.", "The field's k-mesh was a little too coarse. So HSE06's response is corrected by two thirds of the change that r²SCAN shows from that mesh to a converged one, since HSE06's electronic permittivity changed by about that share in our tests. Uncorrected, the mean electronic permittivity is 6.03.", "Where the gap without exact exchange is narrow or closed, as it is here, HSE06's electronic permittivity can be far off."]}, "run_times": {"this_property": ["HSE06 single point (8 atoms, 45 k-points): 21 s on 16 vCPUs (AMD EPYC).", "HSE06 DFPT permittivity and Born charges with their ground state (8 atoms, 45 k-points): 10 min on 16 vCPUs (AMD EPYC).", "r²SCAN DFPT permittivity and Born charges with their ground state (8 atoms, 45 k-points): 66 s on 16 vCPUs (Intel Xeon).", "r²SCAN DFPT permittivity and Born charges with their ground state (8 atoms, 192 k-points, 726-point k-mesh for the density and further k-points of its own for the field's response): 2.6 min on 16 vCPUs (AMD EPYC).", "Together these used 3.7 vCPU-hours."]}}